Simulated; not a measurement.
{"title": "The residual resistivity of Sc2Al (space group P6_3/mmc) with vacancies on sites of Al, 5.9 for each 100 of all its sites, which is 18% of its Al sites", "composition, at.%": {"Sc": 70.8, "Al": 29.2}, "the perfect crystal": "Sc2Al (space group P6_3/mmc), P6_3/mmc (194)", "series": ["The residual resistivity of Sc2Al (space group P6_3/mmc) with vacancies on sites of Al", "The residual resistivity of Sc2Al (space group P6_3/mmc) with defects, about 6 for each 100 of all the crystal's sites", "The residual resistivity of aluminides with vacancies on sites of Al, about 6 for each 100 of all the crystal's sites"], "method": "The Kubo–Greenwood formula, summed by our own script on the levels and velocities of plane-wave PAW DFT in VASP 6.6.1, in r²SCAN, PBEsol and LDA, all on structures that PBEsol relaxed at 400 eV on 2×2×2 k-points. Each method has one self-consistent run on each cell, on 8 other inequivalent k-points, at 400 eV, with a Gaussian smearing of 0.1 eV and the PBE PAW datasets Al and Sc_sv. The runs have no spin, and no moments were tried. The perfect crystal was run without spin, though r²SCAN gives it moments in some of our other runs. A periodic cell conducts perfectly by itself, so each one's conductivity, as a mean over directions, was summed with an added scattering rate η of 0.1 to 0.5 eV (a Lorentzian's half width), and fitted to 1/(ρ + aη) + cη. The result is the cells' mean ρ, and the extrapolation is our own. The atoms are at rest, so it leaves out phonons, as well as grain boundaries, surfaces, spin–orbit coupling and localisation beyond the cell.", "structures found by": "Three supercells of different shapes each had 136 Sc and 68 Al sites. In each, 12 random Al atoms were taken out. Each cell was shaken and relaxed on the learned potential PET-MAD, and PBEsol then relaxed its atoms and its cell. The disorder is frozen in, and wasn't annealed. We didn't calculate whether the crystal would hold so much, or would hold it in this form, so a real film may instead have other defects, clusters or a second phase.", "our tests": "We compared about 680 of our results with about 3 defects for each 100 sites, in PBEsol, with the dilute limit by another method and program, which they needn't match exactly. In hosts with ample carriers, about 530 defects with no spin gave a median of 0.99 times that limit, with four fifths between 0.78 and 1.22 times, and all between 0.3 and 2.5. Another 70 weak scatterers, whose limit is under 5 µΩ·cm, gave 0.8 to 2.3 times, and 34 that were run with spin 0.2 to 1.9. In semimetals and other hosts with few carriers, 46 gave 0.1 to 3.3 times. That leaves out the cases that we call unresolved and ten whose guests lay in another place, and no larger amount was compared. The functionals share these errors, so their spread is no bound on them.", "lab check": "This method narrowly passed its lab check on crystals. r²SCAN (or PBEsol, for three with moments) was off by a factor of 1.32 on average, where our limit for passing is 1.35, against the measured residual resistivities of 21 crystals with 2 to 26% of vacancies or solutes. It gave 0.6 to 1.3 times the measured value, but 3.5 times for one nitride whose perfect crystal is unstable. It put in the right order all ten pairs that differ only in amount, and whose measured values differ by over 20%. None had interstitials or exchanged atoms, and none was of NiAl, TiN, Ru, Mo, Rh or Ir.", "doubts": ["These cells have no spin, though r²SCAN gives their host or guest moments in some of our other runs. So r²SCAN's value may not be for its own lowest state.", "Some of these results are doubtful; see the notes after them."], "results": {"r²SCAN": {"the residual resistivity, in µΩ·cm": 172, "the same from each cell alone, µΩ·cm": [171, 182, 163], "the same from η of 0.2 to 0.6 eV, µΩ·cm": 178, "the same for the perfect crystal, which should give zero, µΩ·cm": 11.1, "states at the Fermi level, per eV and atom": 1.1, "the perfect crystal's states there": 1.2}, "PBEsol": {"the residual resistivity, in µΩ·cm": 174, "the same from each cell alone, µΩ·cm": [171, 183, 169], "the same from η of 0.2 to 0.6 eV, µΩ·cm": 179, "the same for the perfect crystal, which should give zero, µΩ·cm": 14.1, "states at the Fermi level, per eV and atom": 1.3, "the perfect crystal's states there": 1.3}, "LDA": {"the residual resistivity, in µΩ·cm": 176, "the same from each cell alone, µΩ·cm": [173, 185, 171], "the same from η of 0.2 to 0.6 eV, µΩ·cm": 181, "the same for the perfect crystal, which should give zero, µΩ·cm": 15.3, "states at the Fermi level, per eV and atom": 1.3, "the perfect crystal's states there": 1.4}}, "the methods' range, as % of their mean": 2, "the resistivity over the number of defects for each 100 of all the sites, µΩ·cm": {"r²SCAN": 29, "PBEsol": 30, "LDA": 30}, "the relaxed cells, in PBEsol": {"density, g/cm³": 3.07, "the perfect crystal's density, g/cm³": 3.13, "swelling over the perfect crystal with as many sites, % by volume (unsure by 0.5 points or more)": -2.3, "the largest principal strain of any cell against the perfect crystal, at equal volumes, % (unsure by up to 2 points)": 1.6, "rms move of the atoms from their sites, Å": 0.33, "shortest and typical distance from an atom of the first element to the nearest of the second, Å": {"Al–Al": [3.58, 4.01], "Al–Sc": [2.72, 2.8], "Sc–Sc": [2.83, 3.03]}}, "the first cell": {"vectors, Å": [[9.566, 0.011, -12.211], [7.217, 12.461, 6.128], [9.552, -8.242, 12.208]], "atoms, Å": [["Al", 19.2, -5.33, 1.83], ["Al", 12.01, 1.42, -7.69], ["Al", 9.34, -2.64, 10.41], ["Al", 7.23, 1.48, -1.53], ["Al", 4.78, 2.73, 1.47], ["Al", 7.34, 1.43, 4.54], ["Al", 12.06, -1.38, 1.46], ["Al", 12.06, -1.3, 7.7], ["Al", 14.36, -2.65, 10.74], ["Al", 12.05, -1.39, 13.88], ["Al", 14.4, 5.53, -7.46], ["Al", 9.64, 2.7, -4.51], ["Al", 11.98, 1.38, -1.45], ["Al", 9.7, 2.73, 1.51], ["Al", 9.58, 2.69, 7.65], ["Al", 7.27, 6.91, 1.53], ["Al", 9.61, 5.47, 4.65], ["Al", 16.77, 6.96, -4.77], ["Al", 19.18, 5.46, -1.53], ["Al", 16.63, -1.36, 1.75], ["Al", 19.11, -2.62, 4.44], ["Al", 16.76, -1.43, 7.67], ["Al", 14.46, 2.69, -4.68], ["Al", 16.74, 1.43, 4.63], ["Al", 14.32, 2.77, 7.66], ["Al", 16.73, 1.38, 10.73], ["Al", 14.33, 2.73, 13.75], ["Al", 7.19, 9.68, 4.7], ["Al", 12.04, 6.98, -4.59], ["Al", 14.36, 5.42, -1.42], ["Al", 12.15, 6.91, 1.5], ["Al", 14.48, 5.54, 4.6], ["Al", 11.94, 6.97, 7.68], ["Al", 14.4, 5.48, 10.59], ["Al", 23.9, 5.7, 4.43], ["Al", 19.16, 3.01, 13.76], ["Al", 11.97, 9.7, 4.62], ["Al", 2.35, -1.36, 1.53], ["Al", 4.71, -2.68, 4.59], ["Al", 19.09, 2.95, 1.65], ["Al", 21.48, 1.41, 4.43], ["Al", 19.09, 2.9, 7.71], ["Al", 11.99, 9.61, -1.51], ["Al", 16.72, 6.99, 1.49], ["Al", 19.51, 5.81, 4.53], ["Al", 16.64, 6.94, 8.22], ["Al", 19.05, 5.69, 10.64], ["Al", 11.8, -6.74, 10.55], ["Al", 14.36, 11.17, -4.54], ["Al", 16.73, 9.64, -1.5], ["Al", 7.22, -1.32, -4.55], ["Al", 9.55, -2.68, -1.63], ["Al", 7.21, -1.4, 1.62], ["Al", 9.67, -2.7, 4.29], ["Al", 14.35, -5.37, 1.84], ["Al", 16.69, -6.8, 4.49], ["Sc", 7.2, 12.36, 6.09], ["Sc", 9.52, 0.13, -9.18], ["Sc", 9.63, 2.8, -7.53], ["Sc", 2.36, 1.42, 1.44], ["Sc", 6.61, -3.96, 6.51], ["Sc", 8.63, -4.96, 8.61], ["Sc", 16.34, -2.05, -3.09], ["Sc", 9.38, -2.55, 7.17], ["Sc", 12.01, 12.32, 0.0], ["Sc", 4.77, -0.03, -3.06], ["Sc", 4.72, 2.78, -1.65], ["Sc", 6.9, 1.59, -4.67], ["Sc", 4.76, 0.06, 0.0], ["Sc", 4.81, -0.03, 3.06], ["Sc", 4.87, 2.79, 4.44], ["Sc", 7.21, 1.39, 1.5], ["Sc", 12.58, -3.97, -0.02], ["Sc", 11.77, -4.24, 3.05], ["Sc", 12.07, -0.95, 4.35], ["Sc", 14.24, -2.73, 2.96], ["Sc", 11.93, -3.62, 5.96], ["Sc", 11.66, -3.85, 9.2], ["Sc", 11.8, -0.88, 10.93], ["Sc", 14.37, -3.17, 7.64], ["Sc", 12.17, -3.97, 12.22], ["Sc", 11.91, 4.2, -9.16], ["Sc", 21.55, -1.34, 4.63], ["Sc", 4.91, 5.5, 1.78], ["Sc", 9.37, 0.14, -6.1], ["Sc", 9.45, 0.15, -2.98], ["Sc", 9.61, 3.21, -1.49], ["Sc", 11.99, 0.98, -4.59], ["Sc", 9.69, 0.12, -0.02], ["Sc", 9.5, -0.05, 2.95], ["Sc", 9.97, 2.6, 4.5], ["Sc", 12.32, 1.51, 1.57], ["Sc", 9.9, 0.14, 6.08], ["Sc", 9.54, -0.15, 9.04], ["Sc", 19.4, 2.47, -1.39], ["Sc", 12.0, 1.42, 8.4], ["Sc", 7.01, 4.1, 0.04], ["Sc", 7.46, 4.08, 3.1], ["Sc", 7.21, 6.89, 4.51], ["Sc", 9.64, 5.56, 1.34], ["Sc", 7.28, 4.03, 6.14], ["Sc", 16.74, 3.75, -2.94], ["Sc", 16.73, 6.84, -1.85], ["Sc", 9.53, 5.5, 7.72], ["Sc", 16.31, -3.75, -0.14], ["Sc", 16.91, -4.08, 3.0], ["Sc", 16.5, -1.42, 4.71], ["Sc", 19.1, -2.52, 1.07], ["Sc", 17.08, -4.01, 6.12], ["Sc", 7.18, 4.13, -3.03], ["Sc", 17.17, -1.52, 10.71], ["Sc", 9.72, 5.51, -4.29], ["Sc", 14.42, 0.13, -6.16], ["Sc", 14.49, 0.4, -2.9], ["Sc", 14.61, 2.51, -0.78], ["Sc", 7.29, 0.97, 7.48], ["Sc", 14.45, -0.74, -0.04], ["Sc", 14.55, 0.09, 2.93], ["Sc", 14.1, 2.67, 4.49], ["Sc", 16.41, 1.87, 1.74], ["Sc", 14.31, 0.07, 6.25], ["Sc", 14.57, -0.22, 9.2], ["Sc", 14.07, 2.58, 10.71], ["Sc", 16.75, 1.39, 7.66], ["Sc", 14.59, -0.09, 12.24], ["Sc", 14.26, 0.11, 15.26], ["Sc", 23.9, 2.85, 4.64], ["Sc", 16.81, 1.45, 13.95], ["Sc", 12.03, 4.09, -6.03], ["Sc", 12.33, 3.82, -3.0], ["Sc", 11.67, 6.66, -1.55], ["Sc", 14.44, 5.51, -4.48], ["Sc", 12.06, 4.08, 0.0], ["Sc", 11.85, 4.4, 3.05], ["Sc", 12.05, 6.92, 4.65], ["Sc", 14.46, 5.12, 1.6], ["Sc", 11.99, 4.15, 6.21], ["Sc", 11.99, 4.39, 9.18], ["Sc", 11.99, 6.97, 10.72], ["Sc", 14.35, 5.58, 7.61], ["Sc", 11.86, 4.2, 12.2], ["Sc", 21.55, 4.06, 3.08], ["Sc", 14.64, -5.0, -2.96], ["Sc", 14.18, 5.51, 13.5], ["Sc", 9.59, 8.54, 0.06], ["Sc", 9.7, 8.2, 3.1], ["Sc", 9.58, 11.13, 4.56], ["Sc", 12.02, 9.69, 1.6], ["Sc", 9.58, 8.32, 6.12], ["Sc", 9.67, 8.36, 9.15], ["Sc", 11.85, -1.34, -7.59], ["Sc", 11.99, 9.74, 7.64], ["Sc", 17.31, 0.09, -0.78], ["Sc", 19.03, 0.1, 2.97], ["Sc", 19.16, 2.94, 4.76], ["Sc", 21.43, 1.38, 1.3], ["Sc", 19.06, -0.05, 6.06], ["Sc", 19.2, 0.26, 9.14], ["Sc", 19.15, 2.9, 10.7], ["Sc", 21.5, 1.57, 7.45], ["Sc", 17.05, 4.44, 0.08], ["Sc", 17.05, 4.55, 3.18], ["Sc", 16.94, 7.0, 5.24], ["Sc", 19.49, 5.78, 1.59], ["Sc", 16.53, 3.99, 6.15], ["Sc", 16.74, 4.21, 9.24], ["Sc", 9.36, -5.37, 5.45], ["Sc", 19.08, 5.66, 7.46], ["Sc", 16.7, 3.98, 12.23], ["Sc", 16.71, 4.38, 15.23], ["Sc", 9.46, -5.32, 11.32], ["Sc", 12.01, -6.5, 7.46], ["Sc", 14.4, 8.3, -6.08], ["Sc", 14.21, 8.34, -3.02], ["Sc", 14.39, 11.09, -1.52], ["Sc", 16.73, 9.71, -4.48], ["Sc", 14.43, 8.24, 0.02], ["Sc", 14.54, 8.26, 3.06], ["Sc", 7.15, -1.34, -1.44], ["Sc", 9.82, -2.53, -4.64], ["Sc", 14.27, 8.35, 6.17], ["Sc", 7.16, -4.08, 3.19], ["Sc", 7.24, -1.36, 4.75], ["Sc", 9.65, -2.82, 1.27], ["Sc", 21.65, 4.56, 6.07], ["Sc", 21.52, 4.32, 9.18], ["Sc", 14.34, -5.23, 4.9], ["Sc", 16.79, -6.7, 1.4], ["Sc", 18.99, 8.15, -0.08], ["Sc", 18.78, 8.19, 3.14], ["Sc", 12.06, -1.43, -1.76], ["Sc", 13.36, -2.22, -4.62]]}, "notes_on_the_results": {"doubts": ["In the relaxation up to 14 of a cell's atoms on sites moved by over 0.6 Å, so many of its defects may have changed their form, and the name says only how they began."]}, "run_times": ["relaxations with the learned potential PET-MAD, and not DFT, 4 runs (192 to 204 atoms): 32 to 60 s each on 4 vCPUs (AMD EPYC, Intel Xeon).", "PBEsol relaxation, in VASP, 7 runs (192 to 204 atoms): 843 to 12,071 s each on 32 vCPUs (AMD EPYC, Intel Xeon).", "r²SCAN single point with optical matrix elements, in VASP, 6 runs (192 to 204 atoms): 4,223 to 9,525 s each on 32 vCPUs (AMD EPYC, Intel Xeon).", "PBEsol single point with optical matrix elements, in VASP, 6 runs (192 to 204 atoms): 2,930 to 6,138 s each on 32 vCPUs (AMD EPYC, Intel Xeon).", "LDA single point with optical matrix elements, in VASP, 6 runs (192 to 204 atoms): 3,454 to 5,285 s each on 32 vCPUs (AMD EPYC)."]}